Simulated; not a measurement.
{"subject": "Diffusion of one O adatom on bare θ-TaN(0001), ending in Ta", "series": ["Adatoms on bare θ-TaN(0001), ending in Ta, in which the adatom changes", "O adatoms on bare faces of compounds and semiconductors, in which the substrate changes"], "substrate": "The cell has Ta₄₈N₃₆ and one adatom, in 10.15 × 10.15 Å at 120°, and is 24.1 Å high. The slab was cut from the bulk crystal, with 7 atomic layers, and Ta outermost on both sides. The lowest 3 are held at the bulk's places. Its lattice constants are r²SCAN+rVV10's. θ-TaN has the structure of WC, and isn't the usual hexagonal phase, ε. Barrier films are mostly cubic or amorphous. The clean slab was relaxed in each semilocal method, also from one random shake, which found nothing lower by over 0.02 eV.", "method": {"rev-vdW-DF2": "Plane-wave PAW in the DFT code, with a cutoff of 510 eV (the middle of a smooth one), 3 × 3 k-points centred on Γ, Gaussian smearing of 0.15 eV extrapolated to zero, and a dipole correction. Sites and saddles were run without spin, unless a test of each found a lower magnetic state. Each site and saddle is converged to 0.03 eV/Å on DFT's own forces, and each saddle's DFT curvature along its path is negative or nearly zero, unless a doubt says otherwise. Forces had an SCF tolerance of 1e-6 eV an atom, which is looser than the default. Each energy had the default, and the program's search for lower electronic states. In a magnetic slab that search keeps the order of the slab's moments.", "r²SCAN+rVV10": "Converged in the same way in the same cell, with a cutoff of 570 eV. Its points began at rev-vdW-DF2's, and it had no search of its own for other sites or paths.", "RPBE": "Converged in the same way in the same cell, with a cutoff of 510 eV. Its points began at rev-vdW-DF2's, and it had no search of its own for other sites or paths.", "search": "The learned potential PET-MAD-S v1.6.0 and then PET-OMAD-S v1.0.0, corrected to this case's 15 rev-vdW-DF2 points, proposed the structures. From 6 unlike places it found 1 site and traced 1 path between sites. Exchange with the surface's atoms isn't covered. Every energy here is DFT's, but which sites a saddle joins, and the stability of each point in other directions, rest on that corrected potential.", "left_out": "The energies have no zero-point or thermal part, and no spin–orbit coupling. The cell is neutral, and the surface has no defects but those named."}, "known_errors": ["Against 87 measured barriers on flat faces, mostly of metals, r²SCAN+rVV10's median error is 26% (0.08 eV), more often too high than too low, which misses our mark of 20%. Between cases that share an adatom or a substrate and differ by over 0.1 eV, it has the right order in 169 of 186 pairs, with a mean error of 47% of the mean difference. The measurements have errors too, and those of different laboratories sometimes differ severalfold. Only 9 of them aren't on metals (Ge(001), Si(001), TiO2(110), graphene), and there the median error is 31% (0.09 eV), or 26% in PBEsol.", "Against 26 measured adsorption energies of metal atoms, nearly all on metals, r²SCAN+rVV10's median error is 26% (0.53 eV; always guessing the measured median gives 15%), and it binds too strongly in 21. That misses our mark of 10%.", "A harder search from other starts, begun on another potential, was made for 19 random cases of this sort (4 slower ones, on the less symmetric faces above all, had not ended, and may do worse). It changed 1 of 18 barriers by over 0.03 eV (+0.12 eV), and 3 more had a value in only one of the searches. Rearranged structures are only met by chance, and it met one over 0.1 eV below the usual search's lowest in 4 of those cases. In one its lowest site was 0.1 eV (3%) lower.", "Thicker or wider slabs of this sort weren't tried with an adatom."], "meanings": "An adsorption energy is from the clean slab and the free atom, and is negative where the atom binds. A barrier for hopping is the highest saddle on the lowest route that was found from the adatom's lowest site to a copy of it, less that site's energy. A structure counts as rearranged, and not as a site, if an atom of the slab has left its place, or if the adatom lies over 2 Å below where it would touch the slab from above (by covalent radii).", "doubts": ["Some of these results are doubtful; see the notes after them."], "energies_eV": {"barrier for hopping, in the easiest direction": {"rev-vdW-DF2": 0.946, "r²SCAN+rVV10": 0.794, "RPBE": 0.85}, "adsorption energy": {"rev-vdW-DF2": -8.638, "r²SCAN+rVV10": -8.57, "RPBE": -7.914}}, "agreement_between_methods": ["The barrier for hopping spans 0.152 eV among these 3 methods, or 18% of their mean size.", "The adsorption energy spans 0.724 eV among these 3 methods, or 9% of their mean size.", "They agree on the sign of each energy that more than one of them gives."], "rates_per_second": {"about": "At 25, 100, 250 and 400 °C, for crossing one copy of that saddle from the site that its barrier counts from, by transition-state theory with no tunnelling or recrossing. Every method takes rev-vdW-DF2's prefactors, which treat the adatom alone, on a held slab, as a quantum harmonic oscillator. The prefactors haven't been checked against measurements, and an error of 0.1 eV in a barrier changes a rate 49-fold at 25 °C and 5.6-fold at 400 °C.", "hopping, in the easiest direction": {"prefactor": "1.4e13, 1.3e13, 1.2e13, 1.2e13 (from vibrations of 9.6, 9.6 and 16.1 THz at the site, and 8.2 and 15.3 THz across the saddle)", "rev-vdW-DF2": "1.4e-3, 2.2e0, 9.6e3, 1.0e6", "r²SCAN+rVV10": "5.2e-1, 2.5e2, 2.8e5, 1.4e7", "RPBE": "5.9e-2, 4.3e1, 8.1e4, 5.3e6", "fastest_over_slowest": "3.7e2, 1.1e2, 29, 14"}}, "routes_in_rev-vdW-DF2": {"barrier for hopping, in the easiest direction": "Routes of this height span the whole plane. On the corrected potential one of them has 1 move, of 2.9 Å, and advances by (0.0, -2.9) Å."}, "sites_and_saddles_in_rev-vdW-DF2": {"lowest site": {"nearest_neighbours_A": "3 Ta at 2.07", "height_over_the_clean_slab's_outermost_atom_A": 1.2, "most_displaced_atom_of_the_slab": "Ta, by 0.03 Å", "adatom's_Bader_charge_e": -1.2, "adatom's_Hirshfeld_moment_muB": 0.0, "change_in_the_work_function_eV": -0.01, "atoms_around_the_adatom_A": "O 0.00 0.00 0.00; Ta -0.85 -1.47 -1.18; Ta 1.69 0.00 -1.18; Ta -0.85 1.47 -1.18; N 0.00 0.00 -2.66; Ta -3.41 0.00 -1.21; Ta 1.70 -2.95 -1.21; Ta 1.70 2.95 -1.21; N -2.53 -1.47 -2.66; N -0.01 -2.93 -2.66; N -2.53 1.47 -2.66; N 2.54 -1.46 -2.66; N -0.01 2.93 -2.66; N 2.54 1.46 -2.66"}, "saddle of the hop": {"energy_over_the_lowest_site_eV": 0.946, "nearest_neighbours_A": "1 Ta at 2.00, 2 Ta at 2.14", "height_over_the_clean_slab's_outermost_atom_A": 1.3, "most_displaced_atom_of_the_slab": "Ta, by 0.06 Å", "adatom's_Bader_charge_e": -1.23, "adatom's_Hirshfeld_moment_muB": 0.0, "change_in_the_work_function_eV": -0.05, "adatom's_rough_share_of_the_motion_along_the_path": 0.71, "atoms_around_the_adatom_A": "O 0.00 0.00 0.00; Ta -1.56 0.00 -1.25; Ta 0.98 -1.43 -1.25; Ta 0.98 1.43 -1.25; N -0.74 -1.46 -2.76; N -0.74 1.46 -2.76; N 1.81 0.00 -2.77; Ta -1.61 -2.96 -1.32; Ta -1.61 2.96 -1.32; Ta 3.51 0.00 -1.33"}}, "clean_surface": {"work_function_eV": {"rev-vdW-DF2": 5.22, "r²SCAN+rVV10": 5.22, "RPBE": 4.92}, "top_layer's_d_band_centre_from_the_Fermi_level_eV": {"rev-vdW-DF2": {"Ta": 1.27}}, "largest_Hirshfeld_moment_of_an_atom_muB": {"rev-vdW-DF2": 0.0, "r²SCAN+rVV10": 0.32, "RPBE": 0.0}}, "free_atom": {"moment_muB": {"rev-vdW-DF2": 2.0, "r²SCAN+rVV10": 2.0, "RPBE": 2.0}}, "notes_on_the_results": {"doubts": ["For the clean slab, the program warned in r²SCAN+rVV10 that a lower magnetic order may exist.", "For the lowest site and clean slab, the program warned in r²SCAN+rVV10 that it couldn't confirm the electronic state as the lowest.", "The clean slab is magnetic in r²SCAN+rVV10 (up to 0.32 μB on an atom), but not in rev-vdW-DF2 and RPBE. That magnetism may be an error of the functional, which its values then carry."]}, "run_times": ["r²SCAN+rVV10 relaxation of a clean slab (84 atoms): 3,736 s on 16 vCPUs (AMD EPYC).", "rev-vdW-DF2 relaxation of a clean slab, 2 runs (84 atoms): 76 to 416 s each on 16 vCPUs (AMD EPYC).", "search for sites and paths on the learned potential PET-MAD-S v1.6.0 (85 atoms): 134 s on 8 vCPUs (Intel Xeon).", "rev-vdW-DF2 single points that steer the search in the DFT code, 2 runs (85 atoms): 55 to 147 s each on 16 vCPUs (AMD EPYC).", "search for sites and paths on the learned potential PET-OMAD-S v1.0.0, corrected to the DFT points so far, 2 runs (85 atoms): 133 to 205 s each on 8 vCPUs (AMD EPYC).", "rev-vdW-DF2 points that settle a minimum, and its search for lower states, in the DFT code (85 atoms): 584 s on 16 vCPUs (AMD EPYC).", "rev-vdW-DF2 points that settle a saddle, and its search for lower states, in the DFT code (85 atoms): 1,071 s on 16 vCPUs (AMD EPYC).", "rev-vdW-DF2 single point of a clean slab, with the search for lower states, in the DFT code (84 atoms): 363 s on 16 vCPUs (AMD EPYC).", "rev-vdW-DF2 states of a free atom in the DFT code (1 atoms): 38 s on 8 vCPUs (AMD EPYC).", "rev-vdW-DF2 single points for the adatom's vibrations in the DFT code, 2 runs (85 atoms): 311 to 492 s each on 16 vCPUs (AMD EPYC, Intel Xeon).", "r²SCAN+rVV10 single point of a clean slab, with the search for lower states, in the DFT code (84 atoms): 6,896 s on 16 vCPUs (Intel Xeon).", "r²SCAN+rVV10 states of a free atom in the DFT code (1 atoms): 51 s on 8 vCPUs (AMD EPYC).", "r²SCAN+rVV10 points that settle a minimum, and its search for lower states, in the DFT code (85 atoms): 6,602 s on 16 vCPUs (Intel Xeon 6975P-C).", "r²SCAN+rVV10 points that settle a saddle, and its search for lower states, in the DFT code (85 atoms): 15,663 s on 16 vCPUs (Intel Xeon).", "RPBE relaxation of a clean slab, 2 runs (84 atoms): 134 to 441 s each on 16 vCPUs (AMD EPYC).", "RPBE single point of a clean slab, with the search for lower states, in the DFT code (84 atoms): 514 s on 16 vCPUs (AMD EPYC).", "RPBE states of a free atom in the DFT code (1 atoms): 16 s on 8 vCPUs (AMD EPYC).", "RPBE points that settle a minimum, and its search for lower states, in the DFT code (85 atoms): 1,012 s on 16 vCPUs (Intel Xeon).", "RPBE points that settle a saddle, and its search for lower states, in the DFT code (85 atoms): 1,697 s on 16 vCPUs (Intel Xeon)."]}